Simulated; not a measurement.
{"step": "cyclo[CCCH2CH2CCH(O)CH2CH2]* + O* → cyclo[CCCH2CH2CH(O)CCH2CH]* + OH*", "face": "Ir(100)", "about": "Part of a network of reactions for the thermal atomic layer deposition of Ir on itself. The slab was cut from the crystal at rev-vdW-DF2's lattice (a = 3.859 Å), and is 7.7 Å thick, with its lowest 60% of atoms held. In rev-vdW-DF2 its surface energy is 22% above that of the lowest face that was tried, (111). In rev-vdW-DF2's tests of this slab with Cl, CO and an adatom, a finer k-mesh than the energies' moved an energy of adsorption by up to 0.009 eV (0.5%), a wider cell (where the site was the same) by 0.02 eV (0.9%), and more held layers by 0.06 eV (3.3%), where the percentages are of those energies' mean size. This face is as it was cut. A real clean Ir(100) takes on a denser, nearly hexagonal top layer, which many adsorbates undo, and which wasn't calculated.", "method": "Plane-wave PAW DFT in our DFT code. rev-vdW-DF2 made the structures and vibrations, from starts that learned potentials proposed, and r²SCAN+rVV10, optB88-vdW and RPBE are single points on those structures. optB88-vdW is close kin to rev-vdW-DF2, so their agreement shows little, and RPBE has no dispersion, so it binds large fragments too weakly. A star marks what is adsorbed. Each fragment is alone in its cell on a clean face, where a film that grows is crowded and rough. Energies are electronic, with no zero-point energy unless they say so. The slab is Ir125, with its lowest 75 atoms held, in a cell of 1.86 nm² by 25 Å, with a dipole correction. Its k-mesh is 2×2 shifted for structures and 3×3 shifted for energies, which are extrapolated from a Gaussian smearing of 0.2 eV. Each energy had a search for lower electronic states. rev-vdW-DF2's also tested for a magnet, and the other methods have spin only where it found one. Wavenumbers are with the slab held still, so by the reduced mass the stretch of a bond to one of its atoms is too low, by up to about half where that atom is much the lighter. Reactants and products are each at their lowest found, and apart, from runs that aren't among those timed here. Atoms count as bonded within 1.22 times the sum of their covalent radii plus 0.1 Å, and hollows of different stacking aren't told apart.", "search": "The learned potential PET-MAD began 18 scans and 40 guesses with the bonds half made, and refined the lowest, which it also tried at 24 other places. Another learned potential climbed from 32 copies of the lowest tops. DFT tried 2 of the lowest paths, and a lower one may exist. Moves between sites and conformers are taken to be faster than the step. One calculator jumped between all these structures, which is the likely cause of any warning on its trajectory's energy.", "known_errors": ["Against 15 barriers of small molecules on Ru, Rh, Ir and NiAl, derived from measurements (three are those of functionals that match molecular beams, one of them RPBE), the mean absolute error was 0.41 eV (46% of the mean size) in rev-vdW-DF2, 0.50 (55%) in r²SCAN+rVV10, 0.35 (39%) in optB88-vdW and 0.16 (18%) in RPBE. On average rev-vdW-DF2 put the 7 from the gas 0.56 eV (77%) too low, the 5 splittings on the surface 0.29 eV (31%) too low and the 3 recombinations 0.28 eV (22%) too high. In rev-vdW-DF2, 29 differences between them of over 0.2 eV (0.87 on average) were 58% off, and 86% had the right sign. So rev-vdW-DF2 missed our pass mark (0.2 eV and 25%, with differences under 50% off and 85% right in sign). RPBE met it. Trends between faces are barely tested. No measured case had a halogen, a precursor or a large ligand, or was on Mo or a silicide.", "A random 162 steps were searched again on PET-MAD alone, about three times as hard and from another seed. In rev-vdW-DF2 its top was over 0.1 eV lower (about 14% of a typical barrier) in 24, and that much higher in 11. Only 10 of the lower ones were converged saddles that lead to the products, and those were at most 0.5 eV lower.", "As a test of the program alone, VASP made r²SCAN+rVV10 single points on the same structures for 1099 steps of smaller fragments without spin. Its barriers differed from our DFT code's by a mean 0.004 eV (0.6% of their mean size), and by at most 0.03."], "outcome": "The top is a saddle that was converged on DFT's forces, with a negative curvature along its mode. DFT relaxations from its two sides gave the structures before and after it. Those could stop at 0.05 eV/Å, so either may be a shelf and no true minimum.", "top_above_the_reactants_eV": {"rev-vdW-DF2": 1.66, "r²SCAN+rVV10": 1.71, "optB88-vdW": 1.72, "RPBE": 1.78, "range": "0.12 eV, 7% of their mean size (0.06 eV without RPBE)"}, "reaction_energy_eV": {"rev-vdW-DF2": -0.29, "r²SCAN+rVV10": -0.32, "optB88-vdW": -0.22, "RPBE": -0.2, "range": "0.12 eV, 47% of their mean size (0.10 eV without RPBE)", "signs": "agree"}, "rates": {"about": "By transition-state theory, at kT/h over the highest in free energy of the top and the two sides, with no tunnelling, diffusion or count of equivalent paths. Where two fragments meet, a constant is per site, and is to be multiplied by both coverages. The adsorbate's atoms vibrate harmonically on a rigid slab, with imaginary modes and those under 50 cm⁻¹ raised to that, which understates the entropy of what is loosely bound.", "°C": [200, 300, 400], "forward": {"rev-vdW-DF2_zero_point_change_to_the_top_eV": -0.14, "rev-vdW-DF2_prefactor_over_the_top_at_300_°C_per_s": "7.6e+12", "log10_rate_constant_per_s": {"rev-vdW-DF2": [-3.3, -0.4, 1.6], "r²SCAN+rVV10": [-3.9, -0.9, 1.2], "optB88-vdW": [-4.0, -1.0, 1.1], "RPBE": [-4.6, -1.5, 0.7], "range": [1.3, 1.1, 0.9], "range_without_RPBE": [0.7, 0.6, 0.5]}}, "backward": {"rev-vdW-DF2_zero_point_change_to_the_top_eV": -0.12, "rev-vdW-DF2_prefactor_over_the_top_at_300_°C_per_s": "6.4e+12", "log10_rate_constant_per_s": {"rev-vdW-DF2": [-6.7, -3.3, -0.9], "r²SCAN+rVV10": [-7.6, -4.0, -1.5], "optB88-vdW": [-6.7, -3.2, -0.8], "RPBE": [-7.0, -3.5, -1.1], "range": [0.9, 0.8, 0.7], "range_without_RPBE": [0.9, 0.8, 0.7]}}}, "in_rev-vdW-DF2": {"apart": {"cyclo[CCCH2CH2CCH(O)CH2CH2]*": "O to 2 Ir; C to 2 Ir (×3)", "O*": "O to 2 Ir", "OH*": "O to 2 Ir", "cyclo[CCCH2CH2CH(O)CCH2CH]*": "O to 2 Ir; C to 2 Ir (×3); C to 1 Ir"}, "along_the_path": {"before": {"eV_against_the_top_on_the_structures_mesh": -1.63, "parting_C8–H9_Å": 1.1, "forming_H9–O19_Å": 3.02, "bonded": "O to 2 Ir (×2); C to 2 Ir (×3)"}, "top": {"eV_against_the_top_on_the_structures_mesh": 0.0, "parting_C8–H9_Å": 1.62, "forming_H9–O19_Å": 1.06, "bonded": "O to 2 Ir (×2); C to 2 Ir (×3)"}, "after": {"eV_against_the_top_on_the_structures_mesh": -1.92, "parting_C8–H9_Å": 4.13, "forming_H9–O19_Å": 0.98, "bonded": "O to 2 Ir (×2); C to 2 Ir (×3); C to 1 Ir"}}, "at_the_top": {"bonds_to_the_slab_Å": {"O1–Ir(s)": [2.06, 2.15], "C4–Ir(s)": [2.04, 2.13], "C11–Ir(s)": [2.13, 2.15], "C12–Ir(s)": [2.06, 2.14], "O19–Ir(s)": [2.09, 2.13]}, "own_bonds_Å": {"O1–C2": 1.44, "C2–C4": 1.51, "C4–C5": 1.54, "C5–C8": 1.49, "C8–C11": 1.45, "C11–C12": 1.45, "C12–C13": 1.53, "C2–C16": 1.56, "C13–C16": 1.57}, "bader_charge_e": -1.37, "bader_charges_e": {"O1": -0.94, "C2": 0.48, "C4": -0.22, "C5": 0.03, "C8": -0.12, "C11": -0.22, "C12": -0.21, "C13": 0.04, "C16": 0.02, "O19": -0.92}, "work_function_eV": {"clean": 5.81, "with_it": 4.95}, "d_band_centre_of_the_bonded_atoms_when_clean_eV": -2.03, "largest_move_of_a_slab_atom_Å": 0.22, "wavenumbers_cm-1": "243i 134 169 206 219 232 263 282 318 328 373 388 420 428 474 479 497 514 571 621 671 698 750 760 795 866 900 909 943 973 999 1012 1028 1057 1072 1149 1181 1201 1217 1237 1252 1283 1296 1303 1318 1383 1396 1413 2092 2684 2854 2891 2923 2930 2949 2987 3029", "structure_Å": "O1 0.00 0.00 1.58; C2 0.01 -1.15 2.45; H3 -0.82 -0.95 3.17; C4 -0.31 -2.42 1.70; C5 -0.46 -3.57 2.70; H6 -1.29 -4.23 2.32; H7 -0.82 -3.21 3.68; C8 0.85 -4.28 2.82; H9 0.14 -5.64 2.30; H10 1.27 -4.51 3.80; C11 1.76 -4.06 1.71; C12 2.67 -2.94 1.67; C13 2.66 -1.86 2.76; H14 3.21 -2.25 3.64; H15 3.26 -1.02 2.38; C16 1.30 -1.29 3.31; H17 1.52 -0.28 3.70; H18 0.99 -1.88 4.18; O19 -0.10 -6.20 1.44; Ir(s) -1.51 0.07 0.07; Ir(s) 1.36 0.04 0.03; Ir(s) -1.48 -2.65 0.04; Ir(s) 1.16 -2.67 0.18; Ir(s) 1.42 -5.46 0.14; Ir(s) 3.98 -2.72 0.09; Ir(s) -1.50 -5.46 0.07"}}, "notes": ["Whatever has over nine atoms other than H is in a wider cell than the rest. Each energy is taken against its own cell's clean slab."], "run_times": ["a search for a fragment's poses with the learned potential PET-MAD (143 atoms): 970 s on 16 vCPUs (Intel Xeon).", "a search for a step's saddles with the learned potential PET-MAD (144 atoms): 2,976 s on 16 vCPUs (AMD EPYC).", "rev-vdW-DF2 search for a saddle and its ends in our DFT code, with the learned potential PET-MAD choosing the steps (144 atoms): 23,469 s on 16 vCPUs (Intel Xeon).", "rev-vdW-DF2 relaxation of a slab in our DFT code (125 atoms): 186 s on 16 vCPUs (Intel Xeon).", "a run of our DFT code that needed more memory, 2 runs (125 to 144 atoms): 276 to 450 s each on 16 vCPUs (AMD EPYC, Intel Xeon).", "rev-vdW-DF2 single point on a slab in our DFT code, with a search for lower electronic states, 2 runs (125 to 144 atoms): 586 to 863 s each on 32 vCPUs (Intel Xeon).", "r²SCAN+rVV10 single point on a slab in our DFT code, with a search for lower electronic states, 2 runs (125 to 144 atoms): 405 to 449 s each on 16 vCPUs (AMD EPYC).", "optB88-vdW single point on a slab in our DFT code, with a search for lower electronic states, 2 runs (125 to 144 atoms): 155 to 185 s each on 16 vCPUs (AMD EPYC).", "RPBE single point on a slab in our DFT code, with a search for lower electronic states, 2 runs (125 to 144 atoms): 231 to 291 s each on 16 vCPUs (Intel Xeon).", "rev-vdW-DF2 single point on a slab in our DFT code, with a search for lower electronic states (125 atoms): 291 s on 16 vCPUs (Intel Xeon).", "searches for saddles and their ends with a learned potential, and not DFT (144 atoms): 15 s on one shared H100.", "rev-vdW-DF2 force constants of an adsorbate by finite differences in our DFT code, 4 runs (144 atoms): 1,437 to 4,386 s each on 16 vCPUs (AMD EPYC, Intel Xeon)."]}